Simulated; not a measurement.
{"formula": "TlOsOBr4", "space_group": "C2/m", "property": "orbital make-up of the electronic states", "method": {"name": "r²SCAN+rVV10, with Löwdin's projections of the states", "program": "our DFT code", "known_error": "In our tests on 61 crystals, our DFT code and VASP agreed within 0.05 eV on a centre and 1 point on a share nine times in ten, but another choice of orbitals often changes a share by 10 to 60% of itself, and typically moves a centre by 0.1 eV, or by 0.3 for an early metal's d and 0.7 for a metal's p."}, "notes": ["Our DFT code projects the states on free atoms' orbitals, made orthogonal by Löwdin's method, and our own script averages over energy, so counts and shares are approximate.", "A shell's centre is the mean energy of the middle 80% of its filled states, over all its element's atoms, and its marks are the means around their 10% and 90% points. Its count includes its share of the bonds, so a formally empty shell has one too.", "What a shell has below the lowest energy that is counted, as in the 2s bands of N, O and F, is left out, so its count can be short.", "Energies are from the Fermi level, and states are counted down to −12 eV, or −17 for Tl 6s. A shell may have gaps between its marks, so its centre is a mean and needn't be a level. Weight in a distant band can pull a mark far out, and the centre too.", "Densities of states are of both spins, and are converged to about 5%, except beside narrow peaks and in dips. Those at the Fermi level are averaged over about 0.1 eV, so beside a steep edge they take in its tail.", "The rest of the states lies in shells that aren't named, such as most elements' outer s, or in no orbital, as between the atoms. Most metals' empty p shells aren't projected on, so their neighbours' counts and shares take in part of that weight.", "These states are calculated without spin–orbit coupling, which would split Br 4p, Os 5d and Tl 6p."], "structure": {"cell": {"a": 12.767, "b": 3.702, "c": 7.589, "beta": 108.07}, "sites": [["Tl", "2a", 0, 0, 0], ["Os", "2d", 0, 0.5, 0.5], ["O", "2c", 0, 0, 0.5], ["Br", "4i", 0.353, 0, 0.1899], ["Br", "4i", 0.3591, 0, 0.6661]], "relaxed_in": "r²SCAN+rVV10", "starting_structure": "a calculated one, made by putting other elements into a structure from the Materials Project or the Crystallography Open Database and relaxing it with the learned potential PET-OMat"}, "values": {"filled_shells": {"Tl 6s": {"electrons_per_atom": 1.8, "centre_eV": -4.08, "lower_mark_eV": -6.1, "upper_mark_eV": -0.7}, "Tl 6p": {"electrons_per_atom": 0.8, "centre_eV": -3.1, "lower_mark_eV": -5.4, "upper_mark_eV": -1.1}, "Os 5d": {"electrons_per_atom": 5.9, "centre_eV": -3.58, "lower_mark_eV": -6.9, "upper_mark_eV": -0.3}, "O 2p": {"electrons_per_atom": 4.7, "centre_eV": -5.63, "lower_mark_eV": -8.6, "upper_mark_eV": -2.2}, "Br 4p": {"electrons_per_atom": 5.2, "centre_eV": -2.66, "lower_mark_eV": -5.1, "upper_mark_eV": -1.0}}, "states_at_the_fermi_level_per_eV_per_atom": 0.36, "mean_states_per_eV_per_atom_in_ranges_from_the_fermi_level": {"−1.5 to 0 eV": 0.67, "−0.3 to 0 eV": 0.62, "0 to 0.3 eV": 0.35, "0 to 1.5 eV": 0.22}, "shares_at_the_fermi_level_percent": {"Br 4p": 45, "Os 5d": 36, "Tl 6s": 10, "O 2p": 7, "Tl 6p": 1, "the rest": 1}, "states_at_the_fermi_level_per_eV_per_atom_of_its_element": {"Tl 6s": 0.25, "Tl 6p": 0.023, "Os 5d": 0.89, "O 2p": 0.18, "Br 4p": 0.28}}, "ground_state": {"method": "r²SCAN+rVV10", "program": "our DFT code", "energy_above_hull_meV_per_atom": 0, "magnetic_order": "none"}, "notes_on_the_results": {"notes": ["Within 1.5 eV of the Fermi level the density of states, per eV and atom and averaged over about 0.1 eV, is highest (1.31) at −1.45 eV. Within 1.5 eV of the Fermi level it is lowest (0.14) at +0.75 eV."]}, "run_times": {"this_property": ["Our DFT code, r²SCAN+rVV10 single point with density of states (7 atoms, 500 k-points, 3,249-point k-mesh for the density of states): 42 s on 16 vCPUs (Intel Xeon)."]}}